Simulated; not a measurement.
{"formula": "CaMnF6", "space_group": "R-3", "property": "lattice thermal conductivity", "of": {"temperature_K": 600}, "method": {"name": "the phonons' Boltzmann equation with three-phonon, four-phonon and isotope scattering but none by spins, and wave-like tunnelling between branches, on forces from r²SCAN+U", "program": "The DFT code, phono3py 4.13 and FourPhonon 1.3, with our own scripts for the force constants", "known_error": "In our tests near 300 K, some in PBEsol, crystals that were too anharmonic for this method or had imaginary modes came out at 0.3 to 4 times the measured value."}, "notes": ["The crystal is taken as perfectly ordered, and any mixing of its elements on one kind of site, as in a solid solution, would usually lower the conductivity, and greatly if their masses differ widely.", "The forces are those of the ferromagnetic state that was calculated, at 0 K. Heat that the spins carry is left out, and so is their scattering of phonons. That scattering would lower the lattice's part, above all where the spins are disordered. In our test at 300 K, MnF₂, MnO and MnTe, and NiO and Fe₂O₃ with a U, came out at 0.7 to 1.4 times their measured conductivities, but Cr₂O₃ at 3.4 times.", "Wavevectors q are in the reciprocal axes of the conventional cell.", "The remaining notes are on the crystal's structure and ground state.", "In our tests on five chlorides and bromides, the gap in r²SCAN with a U was up to 1.5 eV too narrow. We have tested no fluoride, whose gap may be several eV too narrow.", "r²SCAN+U can choose the wrong magnetic order, or give one to a crystal that really has none."], "caution": "Some of these results are doubtful; see the notes after them.", "values": {"conductivity_W_per_m_K": null}, "structure": {"cell": {"a": 5.196, "c": 14.225}, "sites": [["Ca", "3a", 0, 0, 0], ["Mn", "3b", 0, 0, 0.5], ["F", "18f", 0.01, 0.2883, 0.5738]], "relaxed_in": "r²SCAN+U (U = 1.7 eV on Mn)", "starting_structure": "a calculated one from the Materials Project"}, "ground_state": {"method": "r²SCAN+U", "program": "dft", "energy_above_hull_meV_per_atom": 0, "magnetic_order": "ferromagnetic", "kind_of_order_is_decided_in_this_method": false}, "notes_on_the_results": {"notes": ["The conductivity isn't settled, since at 600 K the calculated widths of its phonons are on average 15.4% of their frequencies, counting none as over 100%, and we trust this perturbation theory only up to 8%. Without four-phonon scattering, whose calculated rates are unsure once they are so high, the mean width would be 6.3%. The fitted force constants give no imaginary phonon.", "The solution itself came to 1.20 W/(m K), as a mean over directions. That and the figures below may be far off, and count as no values. In our tests, crystals that were too anharmonic mostly came out at 0.4 to 0.9 times their measured conductivities, but CuI at 4 times. The force constants were fitted to the forces in 170 randomly displaced supercells, with Born charges found by perturbation theory with PBEsol+U, on the crystal as relaxed in that, with a U of 3.9 eV on Mn.", "By direction, the solution came to 1.09 W/(m K) in the plane of a and b, and 1.43 along c.", "The heat capacity is 2.81 MJ/(m³ K). In displacements as large as classical thermal motion's, the cubic forces are 25% of the harmonic ones. The strongest bonds set that figure, which says little of a loosely held atom. Over all the modes, most of which carry little heat, the phonons' widths are on average 15.4% of their frequencies, and would be 6.3% without four-phonon scattering. Four-phonon collisions make 44% of the scattering of those that carry the heat.", "Half of the heat is carried by phonons below 37 cm⁻¹, and nine tenths below 313, in a spectrum that reaches 715 and whose widest gap runs from 375 to 518. Half is carried by free paths of over 3.9 nm, in modes that hold 0.68% of the heat capacity. Half is carried by phonons that are faster than 2.6 km/s, and half by those that live longer than 1.4 ps. These medians follow whichever modes still carry the heat, so more scattering can raise them.", "By frequency, in steps of 100 cm⁻¹ from zero, the shares of the heat are 69, 9, 11, 5, 0, 1 and 6%. By branch, counted from the lowest at each wavevector, the first 6 carry 22, 34, 12, 2, 2 and 2%, and the other 18 together 26%.", "These are the 8 modes with the largest shares of the heat on this mesh of 1,089 wavevectors, each with its number of equivalent wavevectors, its frequency, speed and lifetime, and their joint share: branch 2 at q = (1/11, 0, 0), ×6, 19 cm⁻¹, 4.0 km/s, 7.8 ps, 7.7%; branch 2 at q = (0, 1/11, 1/3), ×6, 25 cm⁻¹, 3.7 km/s, 7.9 ps, 6.7%; branch 3 at q = (1/11, 0, 0), ×6, 27 cm⁻¹, 4.6 km/s, 4.4 ps, 5.6%; branch 3 at q = (0, 0, 1/3), ×2, 32 cm⁻¹, 3.9 km/s, 5.8 ps, 2.5%; branch 2 at q = (1/11, 0, 1/3), ×6, 36 cm⁻¹, 4.3 km/s, 2.2 ps, 2.4%; branch 1 at q = (0, 1/11, 1/3), ×6, 16 cm⁻¹, 2.4 km/s, 6.9 ps, 2.3%; branch 2 at q = (1/11, 1/11, 1/3), ×6, 27 cm⁻¹, 3.3 km/s, 4.4 ps, 2.3%; branch 1 at q = (1/11, 0, 0), ×6, 12 cm⁻¹, 3.2 km/s, 3.4 ps, 2.1%. The modes nearest Γ also stand for the longer waves that the mesh misses, so their shares, and those of the lowest frequencies, depend on the mesh. The four-phonon rates are sampled at random, so the lifetime and share of a mode that is scattered mostly that way can be far off.", "It would be 55% higher without four-phonon scattering, the same with one isotope of each element, and the same by relaxation times, which treat every collision as resisting the flow. Tunnelling between modes gives 54% of it, or 0.65 W/(m K), which is left out of the shares of the heat above. Our own correction for the longest sound waves, which phono3py's mesh samples poorly, gives 6% of the conductivity. In grains of 100 nm, whose walls scatter every phonon, it is 1.15 W/(m K), or 96% as much. That includes 0.65 W/(m K) of tunnelling, which was calculated again with the walls' scattering added to the modes' widths. Of the heat in those grains, tunnelling aside, half is carried below 43 cm⁻¹ and nine tenths below 320, and the lowest three branches carry 65%. With tunnelling, the conductivity within such a grain is 1.06 W/(m K) along a, 1.06 along b and 1.34 along c. Tunnelling isn't calculated again for the mean values without four-phonon scattering and with one isotope of each element, but is held at 0.65 W/(m K).", "By the fitted force constants, the lowest optical mode at Γ is 107 cm⁻¹, with 100% of its kinetic energy on F; and the lowest mode of the waves that double the cell, at q = (0, 1/2, 1), is 41 cm⁻¹, moving the atoms mostly perpendicular to c, with 52% of its kinetic energy on F, 28% on Mn and 20% on Ca. A mode can be low because its atoms are heavy, so these shares needn't show which atom is held most loosely.", "At 600 K its phonons are strongly damped. Heat then also shifts their frequencies, which is left out, and can change the value by a third or more.", "A separate calculation of its harmonic spectrum, by frozen waves, found no imaginary mode at its own wavevectors.", "The remaining notes are on the crystal's structure and ground state.", "The magnetic order is undecided, since the lowest states are too close to rank with confidence.", "The gap depends on the order: in r²SCAN+U and on the same k-points, another state, with opposed spins and no net moment, has a gap that is 0.06 eV wider."]}, "run_times": {"this_property": ["Drawing of randomly displaced supercells: 1 s on 4 vCPUs (AMD EPYC).", "r²SCAN+U single point, 126 runs (spin-polarised): from 8 s (24 atoms, 18 k-points) to 17 s (40 atoms, 9 k-points) on 16 vCPUs, summing to 23 min.", "r²SCAN+U single point, 48 runs (spin-polarised): from 13 s (24 atoms, 9 k-points) to 28 s (32 atoms, 9 k-points) on 4 vCPUs (AMD EPYC), summing to 15 min.", "PBEsol+U single point, 2 runs (8 atoms, spin-polarised): 6 s (98 k-points) and 12 s (7×7×7 k-mesh) on 4 vCPUs (AMD EPYC).", "PBEsol+U relaxation (8 atoms, 98 k-points, spin-polarised, 7 steps): 13 s on 4 vCPUs (AMD EPYC).", "PBEsol+U single point with band energies, 2 runs (8 atoms, 7×7×7 k-mesh, spin-polarised): 13 s (bands at 10 k-points) and 20 s (bands at 93 k-points) on 4 vCPUs (AMD EPYC).", "PBEsol+U DFPT permittivity and Born charges with their ground state (8 atoms, 98 k-points, further k-points of its own for the field's response, spin-polarised): 14 s on 16 vCPUs (AMD EPYC).", "phono3py and FourPhonon, phonon Boltzmann transport with three-phonon scattering and randomly sampled four-phonon processes, after a fit of force constants to given forces (8 atoms, 1,089 three-phonon q-points): 3.8 min on 16 vCPUs (AMD EPYC).", "Together these used 8.3 vCPU-hours."]}}